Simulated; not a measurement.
{"formula": "YAl", "space_group": "Cmcm", "property": "Raman spectrum", "method": {"name": "harmonic modes at Γ, from force constants by displacements in r²SCAN", "program": "The DFT code, with our own scripts for the modes and their symmetries", "known_error": "In our tests on 8 metals, half of 23 measured Raman lines were met within 2.1%, but three were 13 to 15% off."}, "notes": ["The lines' areas aren't calculated.", "Scattering by magnons is left out.", "The k-points can move a metal's low modes far: in our tests a denser mesh raised one by half in one metal, and made a large imaginary one real in another."], "caution": "Some of these results are doubtful; see the notes after them.", "values": {"lines_allowed_by_symmetry": 6, "strongest_line_cm-1": null, "strongest_line_percent_of_area": null, "strongest_line_efficiency_1e-9_per_cm_per_sr": null, "total_efficiency_1e-9_per_cm_per_sr": null, "lines": [{"frequency_cm-1": 123, "symmetry": "B1g", "kinetic_energy_and_motion": "Y 93%"}, {"frequency_cm-1": 125, "symmetry": "B3g", "kinetic_energy_and_motion": "Y 98%"}, {"frequency_cm-1": 132, "symmetry": "Ag", "kinetic_energy_and_motion": "Y 98%"}, {"frequency_cm-1": 233, "symmetry": "B1g", "kinetic_energy_and_motion": "Al 93%"}, {"frequency_cm-1": 296, "symmetry": "Ag", "kinetic_energy_and_motion": "Al 98%"}, {"frequency_cm-1": 339, "symmetry": "B3g", "kinetic_energy_and_motion": "Al 98%"}], "optical_modes_by_where_symmetry_allows_them": {"Raman": "2Ag + 2B1g + 2B3g", "infrared": "B1u + B2u + B3u"}}, "structure": {"cell": {"a": 4.372, "b": 11.16, "c": 4.193}, "sites": [["Y", "4c", 0, 0.1407, 0.25], ["Al", "4c", 0, 0.4286, 0.25]], "relaxed_in": "r²SCAN", "starting_structure": "a calculated one from the Materials Project"}, "ground_state": {"method": "r²SCAN", "program": "dft", "energy_above_hull_meV_per_atom": 9, "magnetic_order": "ferromagnetic"}, "notes_on_the_results": {"notes": ["In r²SCAN the crystal has no gap, so any laser would be in resonance.", "A separate calculation of its harmonic spectrum, by frozen waves, found no imaginary mode at its own wavevectors.", "The remaining notes are on the crystal's structure and ground state.", "The crystal lies 9 meV per atom above another structure of this formula, one built by analogy with a form of TbAl, in space group Pbcm.", "DFT often gives a metal weak moments that the real one lacks, so this one's may not be real."]}, "run_times": {"this_property": ["r²SCAN finite-difference Γ-point phonons with their ground state (4 atoms, 2,112 k-points, spin-polarised): 3.8 min on 16 vCPUs (AMD EPYC)."]}}